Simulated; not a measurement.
{"formula": "Tl2PaCl7", "space_group": "C2/c", "property": "electric field gradients and quadrupole couplings", "method": {"name": "r²SCAN+rVV10", "program": "dft", "known_error": "In our tests on 74 crystals, 83 quadrupole couplings of various elements lay typically 10% from the measured ones, and within 25% four times in five, though small ones can be far off."}, "notes": ["The gradients are for atoms at rest. Vzz is the tensor's principal value of largest size. A coupling is the size of eQVzz/h, for the isotope's tabulated quadrupole moment Q (Stone, IAEA, INDC(NDS)-0833, 2021). A site's number counts its element's sites in the structure's order. The gradients are calculated with harder PAW data than usual, which can change the gradients at elements other than Pa by about a tenth.", "Spin–orbit coupling is left out, which can move the gradients at and beside Tl and Pa. In our tests it moved some heavy elements' by next to nothing, and Bi's in Bi₂Se₃ by over half.", "The remaining notes are on the crystal's structure and ground state.", "Few compounds of Pa have been made, so a missing competing phase is likelier than usual.", "Where empty 5f levels set the gap, that in r²SCAN+rVV10 can be far narrower than a hybrid functional's, and we haven't tested it against measurement.", "With spin–orbit coupling a gap in r²SCAN+rVV10 is usually too narrow, so it needn't be nearer the real one than the gap without."], "caution": "Some of these results are doubtful; see the notes after them.", "structure": {"cell": {"a": 17.197, "b": 8.345, "c": 10.926, "beta": 135.9}, "sites": [["Tl", "8f", 0.1631, -0.0256, 0.2041], ["Pa", "4e", 0, 0.5718, 0.25], ["Cl", "4e", 0, 0.9014, 0.25], ["Cl", "8f", 0.0884, 0.3368, 0.0589], ["Cl", "8f", 0.1253, 0.3212, 0.4501], ["Cl", "8f", 0.1846, 0.375, 0.8429]], "relaxed_in": "r²SCAN+rVV10", "starting_structure": "a calculated one from the Alexandria database"}, "values": {"sites": {"Tl": {"Vzz_1e21_V_per_m2": 5.11, "asymmetry": 0.6}, "Pa": {"Vzz_1e21_V_per_m2": -18.7, "asymmetry": 0.55, "Vzz_axis": "at 45° to its shortest bond (to Cl)"}, "Cl1": {"Vzz_1e21_V_per_m2": 6.44, "asymmetry": 0.86, "isotope": "35Cl", "quadrupole_coupling_size_MHz": 12.7, "highest_NQR_line_MHz": 7.1}, "Cl2": {"Vzz_1e21_V_per_m2": 5.52, "asymmetry": 0.77, "isotope": "35Cl", "quadrupole_coupling_size_MHz": 10.9, "highest_NQR_line_MHz": 5.96}, "Cl3": {"Vzz_1e21_V_per_m2": 6.4, "asymmetry": 0.18, "isotope": "35Cl", "quadrupole_coupling_size_MHz": 12.6, "highest_NQR_line_MHz": 6.36}, "Cl4": {"Vzz_1e21_V_per_m2": 5.58, "asymmetry": 0.22, "isotope": "35Cl", "quadrupole_coupling_size_MHz": 11.0, "highest_NQR_line_MHz": 5.55}}}, "ground_state": {"method": "r²SCAN+rVV10", "program": "dft", "energy_above_hull_meV_per_atom": 0, "magnetic_order": "none"}, "notes_on_the_results": {"notes": ["Where the asymmetry is near 1, Vzz's sign and axis say little.", "The remaining notes are on the crystal's structure and ground state.", "The crystal's relaxation moved far from the starting structure."]}, "run_times": {"this_property": ["r²SCAN+rVV10 single point with electric field gradients (20 atoms, 72 k-points, 800 eV cutoff): 40 s on 16 vCPUs (AMD EPYC)."]}}